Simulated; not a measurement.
{"formula": "YCuP2", "space_group": "Fmm2", "property": "plasma frequency and Fermi velocity", "method": {"name": "r²SCAN", "program": "The DFT code and BoltzTraP2 26.3.1", "known_error": "In our tests on 28 metals, its plasma frequencies missed the measured ones by 13% in the median and were mostly too high, most of all in the magnets Fe and FeSn, at 1.7 and 2.6 times the measured."}, "notes": ["BoltzTraP2 interpolated the bands from 699 irreducible k-points. The sums over the Fermi surface are at 300 K, without spin–orbit coupling. The plasma frequency is Drude's, unscreened. All electrons are taken to have one mean free path λ, which isn't calculated. Correlations that make electrons heavier are left out."], "caution": "The crystal's structure or ground state is in some doubt; see the notes after the results.", "structure": {"cell": {"a": 5.263, "b": 19.558, "c": 5.29}, "sites": [["Y", "8c", 0, 0.1171, 0], ["Cu", "8b", 0.25, 0.25, 0.2493], ["P", "8c", 0, 0.1737, 0.4998], ["P", "8d", 0.2137, 0, 0.2779]], "relaxed_in": "r²SCAN", "starting_structure": "a calculated one from the Alexandria database"}, "values": {"plasma_frequency_eV": 3.6, "rms_fermi_velocity_1e5_m_per_s": 7.22, "resistivity_times_mean_free_path_1e-16_ohm_m2": 30.2, "lowest_plasma_frequency_eV": 1.29, "highest_plasma_frequency_eV": 5.56, "resistivity_times_mean_free_path_along_best_axis_1e-16_ohm_m2": 13.8, "resistivity_times_mean_free_path_along_worst_axis_1e-16_ohm_m2": 192}, "ground_state": {"method": "r²SCAN", "program": "dft", "energy_above_hull_meV_per_atom": 28, "magnetic_order": "none"}, "notes_on_the_results": {"notes": ["The plasma frequency is 5.56 eV along c, 2.48 along a and 1.29 along b, with a root mean square of 3.60. On their own k-mesh, these sums have 0.16 states per eV and atom at the Fermi level.", "The resistivity times λ is 13.8 × 10⁻¹⁶ Ω m² along c, 45.8 along a and 192 along b, with a harmonic mean of 30.2.", "The remaining notes are on the crystal's structure and ground state.", "Another structure of this formula, one built by analogy in space group Pnma, lies 16 meV per atom below the crystal."]}, "run_times": {"this_property": ["r²SCAN single point with band energies (8 atoms, 324 k-points, bands at 112 k-points): 30 s on 4 vCPUs (AMD EPYC).", "r²SCAN single point with band energies, 4 runs (8 atoms, 324 k-points): from 13 s (bands at 282 k-points) to 22 s (bands at 699 k-points) on 16 vCPUs (AMD EPYC), summing to 71 s.", "BoltzTraP2, band interpolation and Boltzmann transport, 3 runs (8 atoms, 3 bands): from 6 s (112 irreducible k-points) to 6 s (699 irreducible k-points) on 4 vCPUs, summing to 18 s.", "Together these used 22 vCPU-minutes."]}}